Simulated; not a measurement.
{"material": "amorphous Si₇₃N₂₇ at 2.443 g/cm³", "nominal_atomic_percent": {"N": 27.0, "Si": 73.0}, "how_its_cells_were_made": "Learned potentials (NEPs) cooled 6 melts of about 100 atoms (starting temperature 3000 to 3400 K) at 5.4 to 21 K/ps, at the stated density. Of several coolings of each, the amorphous one of lowest energy was annealed by the learned potential PET-MAD. The amorphous ones were 6 from NEP89. VASP, in r²SCAN+rVV10 without spin, then relaxed each glass's atoms at 0 K. Springs hindered gas molecules from forming while it was hot. The density is an input. So fast a quench leaves far more dangling bonds than a real film has, and the composition may really crystallise or unmix.", "cell": "Number 3 of 6. One cell's values scatter about the glass's.", "atoms_in_the_cell": {"N": 26, "Si": 71}, "structure": {"method": "A learned potential's quench, last relaxed in r²SCAN+rVV10 by our DFT code.", "cubic_cell_side_angstrom": 11.703, "positions_angstrom": {"N": [[11.59, 1.38, 10.11], [0.66, 9.93, 3.18], [4.54, 5.9, 9.79], [3.67, 10.47, 9.38], [3.93, 3.71, 11.53], [4.44, 1.55, 9.99], [1.78, 0.53, 8.17], [0.95, 0.6, 4.99], [8.36, 5.5, 10.84], [2.29, 1.35, 0.02], [0.15, 2.16, 7.31], [8.86, 2.64, 9.84], [5.87, 5.57, 0.54], [6.34, 3.82, 9.99], [1.17, 10.59, 10.41], [8.3, 4.71, 8.06], [10.55, 1.03, 3.15], [0.48, 0.1, 1.08], [7.15, 8.14, 11.19], [1.95, 3.14, 9.58], [2.1, 5.64, 11.18], [9.55, 0.81, 0.11], [2.71, 11.65, 2.78], [10.09, 10.26, 1.56], [11.54, 3.29, 4.77], [1.29, 2.28, 2.61]], "Si": [[9.93, 5.99, 11.59], [6.81, 8.38, 9.5], [5.35, 3.71, 3.81], [0.69, 0.57, 6.75], [5.19, 9.99, 8.69], [9.74, 0.3, 1.75], [11.15, 10.34, 7.35], [5.53, 6.46, 6.47], [6.15, 8.5, 5.47], [7.64, 3.85, 4.69], [11.7, 6.04, 8.75], [11.15, 4.0, 0.12], [0.12, 10.19, 1.56], [1.05, 4.55, 10.24], [1.73, 10.98, 4.08], [9.4, 0.42, 4.36], [0.3, 6.82, 4.7], [7.29, 9.69, 2.58], [9.2, 5.34, 3.7], [9.43, 8.92, 2.5], [7.81, 0.29, 7.22], [5.49, 6.81, 8.68], [7.11, 9.73, 0.29], [11.08, 7.74, 10.32], [0.87, 0.4, 11.15], [9.92, 5.09, 7.42], [3.33, 8.47, 0.26], [5.84, 0.75, 5.96], [7.31, 6.5, 0.2], [4.65, 11.58, 10.28], [0.94, 1.93, 8.82], [4.96, 10.28, 6.4], [4.84, 5.43, 2.0], [3.81, 7.49, 2.48], [10.03, 9.79, 9.4], [0.23, 1.81, 3.91], [3.51, 3.51, 5.49], [5.74, 1.31, 3.6], [3.33, 5.83, 6.19], [3.15, 2.44, 10.69], [5.76, 2.36, 9.19], [10.17, 2.12, 10.86], [8.92, 6.76, 1.84], [2.85, 9.56, 5.57], [9.94, 10.11, 5.42], [5.27, 2.87, 6.98], [11.47, 4.72, 3.73], [8.82, 2.02, 5.86], [3.07, 6.76, 10.24], [7.02, 4.56, 6.81], [11.21, 8.86, 3.96], [7.81, 1.24, 9.35], [4.84, 10.4, 0.51], [7.66, 0.25, 2.86], [2.62, 7.39, 4.6], [0.97, 3.84, 1.91], [8.42, 8.49, 5.95], [1.43, 9.09, 7.36], [2.88, 4.74, 0.81], [10.8, 3.15, 6.37], [1.86, 0.97, 1.67], [9.78, 6.58, 5.65], [4.41, 11.27, 2.7], [8.68, 11.28, 10.84], [5.22, 9.1, 3.4], [8.02, 4.2, 9.73], [2.06, 10.67, 8.9], [5.2, 4.71, 10.89], [8.2, 9.54, 7.99], [2.03, 6.9, 7.98], [1.08, 9.12, 11.42]]}}, "density": {"method": "It's an input.", "g_per_cm3": 2.44}, "pressure": {"method": "The static pressure at that density, in r²SCAN+rVV10 by our DFT code.", "known_error": "It was within 1.5 GPa of VASP's in 19 films. It depends on the quench, and isn't a prediction of a deposited film's stress.", "gpa": -0.8}, "thermal_conductivity": {"method": "Calculated by the harmonic theory of Allen and Feldman, in r²SCAN+rVV10 without spin, by our plane-wave PAW DFT code. That relaxed the cell's atoms again at its volume, to 0.003 eV/Å, and found its force constants by perturbation theory, at 500 eV and the k-point (¼, ¼, ¼). They were interpolated to 4×4×4 wavevectors, with the long-ranged forces of the Born charges. A mode's diffusivity sums its couplings to the others by the heat flux, and we gave that sum's delta function a Gaussian's standard deviation of 1.4 meV, which is four spacings of the lower half of the modes. The modes have Bose–Einstein statistics, and the structure is frozen at every temperature. Anharmonicity, the long free paths of sound waves, any electrons' heat and a film's interfaces are left out.", "known_error": "It failed its check, and can read far too low. For 17 films of silicon nitride, silicon and carbon at room temperature, it gave a median 0.7 of the measured value, and 0.4 to 1.0 for eight in ten. It told them apart no better than one constant does. Hydrogenated silicon came out at a third of the measured value, and a bulk diamond-like carbon at under a tenth. Three carbon films read 0.8 to 1.5 at room temperature, and 0.4 to 0.9 at 100 K.", "cautions": ["Some of these results are doubtful; see the notes after them."], "at_300_k_w_per_m_k": 0.817, "along_x_y_and_z_at_300_k_w_per_m_k": [0.801, 0.817, 0.833], "by_temperature_w_per_m_k": {"100 K": 0.426, "150 K": 0.597, "200 K": 0.704, "250 K": 0.772, "300 K": 0.817, "400 K": 0.869, "500 K": 0.897, "600 K": 0.914}, "notes_on_the_results": {"cautions": ["In this cell, halving or doubling the Gaussian changes the value at 100 K by 17%."]}}, "dielectric_response": {"method": "Perturbation theory in r²SCAN+rVV10 by our DFT code, on a shifted 2×2×2 mesh, with the ions' part from the harmonic modes at Γ. One soft mode can dominate that part in a cell.", "known_error": "These weren't checked against measurements, and defect levels in a quenched cell's gap can inflate them. In 16 cells the electronic constant was a median 7% above that of a method in VASP, and the static one 11%.", "electronic_dielectric_constant": 10.7, "static_dielectric_constant": 13.3, "mean_born_charges_e": {"N": -3.22, "Si": 1.18}}, "run_times": ["r²SCAN+rVV10 relaxation, perturbation theory with a field and Allen–Feldman sums in our DFT code (97 atoms): 714 s on 16 vCPUs (AMD EPYC)."]}